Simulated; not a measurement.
{"material": "amorphous SiO₂/largely crystalline HfO₂ with an oxide layer of 75% Ti and 25% Mg", "family": "dipole layers between amorphous silica and largely crystalline hafnia", "design": {"dopant": "Mg", "codopant": "Ti", "share": 75}, "added_cations_1e14_per_cm2": {"Mg": 1.81, "Ti": 5.44}, "method": "Learned potentials made this structure. NEP89 quenched the two films, and PET-MAD relaxed them, and then, with every mass set to 25 u, melted the middle of the stack at 5000 K, held it at 3200 K for 4.5 ps, cooled it to 1400 K in 9 ps and then to 100 K, and relaxed it. r²SCAN at 500 eV (PAW, Γ point, dipole correction) then relaxed it for up to 12 steps, towards 0.12 eV/Å. Atoms tagged 0 stayed where the potentials put them, and those tagged 2 moved as one body. The undoped stacks' and crystalline oxides' values were calculated beforehand in the DFT code, with the same PAW files. A threshold shift is the vacuum step of a blank, which is the same stack with a layer of HfO₂, less this stack's.", "check_against_measurements": "This method missed its check: for six elements, differences between mean shifts were 0.32 V off, where 0.25 was allowed and predicting no change gives 0.44. That supports a large change's direction, and not its size. The other quantities are unchecked. Measured with Ti alone, in other stacks: about +0.25 V for 1 nm of its oxide (Maeng et al., Applied Physics Letters 96, 082905, 2010).", "limits": "There is no silicon channel, gate metal or fixed charge, and the layer was put at the interface by hand. The potentials have no explicit long-range electrostatics. PET-MAD's energies favour large dipoles more than r²SCAN's do, so it probably exaggerates differences between layers. The slab's free faces can set its gap. The melt's height is fixed by an assumed volume for each oxide, which the added thickness mostly repeats.", "note": "This is one small glass. Its step scatters from glass to glass by 0.6 to 1.2 V, depending on the layer, so only the mean of many is a prediction. A state's shares are as the DFT code divides it among the atoms, and another division would give other shares.", "zero_of_the_shifts": "The blank only adds HfO₂ to HfO₂, which should shift nothing, yet its vacuum step lies 0.26 ± 0.05 V from that of the stack with no layer, for an unknown cause. So the zero of these shifts is unsure by about that much, and those from the blank were mostly more negative than the measured ones. This layer's mean shift is negative from the blank and positive from the stack with no layer, so the calculation doesn't show which way it moves a threshold.", "threshold_shift_of_all_cells_V": {"mean": -0.209, "standard_error": 0.064, "cells": 125, "mean_from_the_stack_with_no_layer": 0.057}, "r2SCAN": {"vacuum_step_hafnia_less_silica_eV": -1.35, "slab_gap_eV": 3.176, "highest_filled_state_shares": {"O": 0.95, "Si": 0.0, "Hf": 0.04, "Ti": 0.01, "Mg": 0.0}, "lowest_empty_state_shares": {"O": 0.2, "Si": 0.01, "Hf": 0.02, "Ti": 0.77, "Mg": 0.0}, "threshold_shift_V": 0.084, "largest_force_left_eV_per_angstrom": 0.072, "dopants": {"Mg": {"effective_coordination_number": 4.37, "oxygen_bond_angstrom": 2.026, "share_of_its_oxygens_on_Si": 0.57, "share_of_its_oxygens_on_Hf": 0.43}, "Ti": {"effective_coordination_number": 4.36, "oxygen_bond_angstrom": 1.881, "share_of_its_oxygens_on_Si": 0.4, "share_of_its_oxygens_on_Hf": 0.56}}, "Si_O_Si_bridges": 41, "oxygens_on_one_Si": 15, "O_O_bonds": 0}, "structure_from_the_learned_potentials": {"cell_angstrom": [10.5, 10.5, 29.0], "elements": "O O Si O O O O O O Si Si O Si Si Si O O O Si O O O Si O O O Si Si O O Si O O O Si O Si O O Si O O O O O Si O Si O Si Si O O Si Si Si O O O O O Si O O O O Si Si O O O O Hf O O Hf Hf O O Hf O O O Hf O O O O O O O O O Hf O O O Hf Hf O O Hf O Hf O O Hf O Hf O Hf O O O Hf O Hf Hf O O O O O Hf Hf O Hf Hf Hf Hf O O O O O O Hf O O O O Hf O O Ti O O O O Ti O O Ti O O O O Mg O O Mg Ti O Ti O Ti", "tags": "0111101110000010111110111110000101101110001000100110001101101110110101012112212111112221121122221122211112222121211112222211211211111122112222221111111111111111111111", "positions_angstrom": [[4.499, 5.243, 8.263], [1.82, 2.719, 10.108], [7.974, 1.575, 15.613], [3.519, 5.759, 13.561], [2.602, 7.537, 11.821], [5.368, 9.921, 8.093], [1.04, 1.614, 14.585], [9.896, 0.206, 10.826], [10.216, 6.147, 10.753], [0.792, 3.009, 8.914], [7.914, 2.068, 6.64], [8.447, 5.785, 8.773], [2.76, 0.124, 5.899], [0.438, 2.083, 6.129], [8.862, 6.699, 10.07], [2.792, 8.955, 5.486], [1.454, 4.834, 11.917], [9.103, 8.309, 9.827], [8.838, 3.265, 13.214], [9.081, 0.366, 15.847], [7.654, 6.553, 11.167], [0.823, 3.657, 5.744], [4.233, 6.683, 12.31], [5.761, 1.117, 10.055], [7.08, 8.916, 13.94], [7.857, 1.659, 11.273], [7.645, 8.042, 15.13], [3.788, 9.513, 8.287], [1.086, 4.467, 8.195], [6.609, 2.054, 5.634], [2.963, 7.455, 6.317], [4.495, 6.54, 10.659], [4.731, 3.863, 6.009], [5.622, 2.582, 12.303], [4.746, 5.151, 9.856], [4.02, 1.155, 5.481], [2.366, 3.681, 11.286], [1.192, 8.988, 10.126], [4.912, 8.044, 12.844], [8.201, 5.135, 7.316], [9.337, 1.757, 5.886], [6.716, 5.608, 6.747], [9.988, 2.517, 12.299], [8.079, 3.522, 7.344], [2.84, 0.066, 7.518], [6.01, 0.874, 8.509], [6.248, 4.603, 10.181], [5.057, 2.26, 6.167], [9.622, 5.495, 6.546], [9.433, 1.741, 10.945], [6.3, 1.332, 11.547], [3.342, 8.028, 7.794], [1.396, 0.926, 5.439], [5.08, 5.308, 6.734], [2.548, 9.113, 11.046], [6.878, 5.196, 11.57], [7.493, 1.018, 7.83], [2.565, 10.179, 12.196], [8.064, 2.15, 14.085], [1.676, 6.366, 6.333], [3.774, 4.142, 10.665], [5.574, 9.374, 13.466], [9.847, 2.704, 9.697], [4.261, 6.503, 5.936], [3.656, 9.428, 9.906], [7.888, 4.198, 12.316], [0.707, 5.04, 6.683], [10.203, 9.117, 10.749], [0.707, 1.94, 7.711], [2.718, 2.879, 12.676], [5.08, 1.998, 7.78], [5.924, 0.006, 12.374], [9.112, 4.782, 22.022], [5.674, 2.113, 19.313], [5.611, 10.132, 19.941], [3.861, 2.195, 23.128], [7.361, 2.196, 23.13], [0.587, 4.581, 18.237], [5.61, 6.144, 23.502], [2.999, 6.035, 15.649], [2.055, 10.25, 19.637], [2.313, 7.488, 19.108], [7.582, 6.392, 14.825], [8.934, 9.044, 17.527], [0.357, 8.919, 21.746], [9.113, 3.34, 23.552], [3.86, 8.918, 21.743], [9.708, 4.275, 14.136], [2.067, 7.538, 16.467], [3.865, 6.196, 21.544], [8.304, 2.81, 16.59], [4.959, 6.516, 15.972], [7.355, 8.917, 21.744], [9.105, 10.031, 22.029], [7.359, 6.198, 21.544], [9.106, 0.896, 23.502], [2.172, 5.065, 20.012], [0.584, 6.208, 19.414], [5.608, 10.034, 22.032], [7.365, 3.668, 21.736], [2.11, 3.338, 23.545], [0.431, 1.041, 19.382], [5.617, 5.454, 12.588], [4.57, 3.632, 13.528], [9.062, 5.34, 19.692], [0.361, 6.199, 21.542], [5.613, 4.784, 22.021], [5.609, 0.899, 23.508], [0.357, 7.441, 23.132], [9.19, 10.444, 19.988], [3.859, 7.442, 23.132], [0.085, 10.171, 17.857], [9.105, 8.586, 23.556], [5.556, 5.032, 19.943], [9.159, 4.007, 17.898], [2.141, 4.21, 15.557], [7.148, 6.218, 19.426], [0.359, 2.195, 23.126], [2.108, 6.142, 23.498], [3.863, 3.666, 21.734], [2.109, 0.896, 23.499], [0.357, 0.947, 21.543], [7.853, 8.005, 18.896], [7.461, 1.271, 19.532], [7.355, 7.442, 23.133], [4.026, 1.97, 14.606], [2.244, 3.416, 17.573], [2.108, 10.03, 22.027], [5.944, 9.105, 18.255], [3.833, 6.065, 19.385], [6.422, 1.126, 15.852], [9.078, 2.482, 19.274], [2.226, 2.313, 19.361], [0.702, 6.442, 14.005], [3.866, 0.947, 21.545], [2.108, 8.585, 23.555], [3.948, 1.106, 19.197], [7.494, 10.474, 18.024], [7.356, 0.948, 21.546], [0.361, 3.668, 21.732], [5.606, 8.589, 23.561], [2.112, 4.782, 22.021], [9.109, 6.144, 23.5], [5.611, 3.342, 23.547], [1.617, 8.752, 17.775], [6.962, 8.462, 16.521], [10.36, 8.322, 12.174], [4.421, 10.198, 17.6], [3.392, 5.159, 17.608], [0.84, 6.702, 12.148], [4.644, 9.909, 14.682], [7.268, 5.166, 17.656], [9.629, 6.086, 14.925], [10.482, 7.762, 18.192], [9.231, 8.079, 15.548], [9.7, 5.5, 16.493], [3.712, 2.042, 17.271], [1.126, 3.556, 13.927], [0.565, 2.139, 17.345], [5.717, 4.044, 15.138], [2.614, 0.979, 13.518], [4.654, 0.854, 15.922], [5.352, 7.333, 18.917], [0.536, 0.759, 16.072], [1.921, 10.115, 16.34], [6.339, 5.439, 15.99]]}, "structure_after_r2SCAN": {"cell_angstrom": [10.5, 10.5, 29.0], "elements": "O O Si O O O O O O Si Si O Si Si Si O O O Si O O O Si O O O Si Si O O Si O O O Si O Si O O Si O O O O O Si O Si O Si Si O O Si Si Si O O O O O Si O O O O Si Si O O O O Hf O O Hf Hf O O Hf O O O Hf O O O O O O O O O Hf O O O Hf Hf O O Hf O Hf O O Hf O Hf O Hf O O O Hf O Hf Hf O O O O O Hf Hf O Hf Hf Hf Hf O O O O O O Hf O O O O Hf O O Ti O O O O Ti O O Ti O O O O Mg O O Mg Ti O Ti O Ti", "tags": "0111101110000010111110111110000101101110001000100110001101101110110101012112212111112221121122221122211112222121211112222211211211111122112222221111111111111111111111", "positions_angstrom": [[4.499, 5.243, 8.263], [1.878, 2.751, 10.071], [8.198, 1.679, 15.577], [3.716, 5.806, 13.462], [2.744, 7.566, 11.753], [5.368, 9.921, 8.093], [1.207, 1.863, 14.464], [10.014, 0.195, 10.803], [10.403, 6.185, 10.582], [0.792, 3.009, 8.914], [7.914, 2.068, 6.64], [8.447, 5.785, 8.773], [2.76, 0.124, 5.899], [0.438, 2.083, 6.129], [8.99, 6.715, 10.002], [2.792, 8.955, 5.486], [1.552, 4.845, 11.891], [9.188, 8.329, 9.763], [9.033, 3.341, 13.137], [9.362, 0.5, 15.733], [7.841, 6.567, 11.153], [0.823, 3.657, 5.744], [4.46, 6.719, 12.246], [5.782, 1.165, 10.046], [7.306, 8.96, 13.756], [7.94, 1.59, 11.246], [7.919, 8.143, 14.965], [3.788, 9.513, 8.287], [1.086, 4.467, 8.195], [6.609, 2.054, 5.634], [2.963, 7.455, 6.317], [4.664, 6.599, 10.603], [4.731, 3.863, 6.009], [5.765, 2.686, 12.233], [4.855, 5.19, 9.822], [4.02, 1.155, 5.481], [2.471, 3.708, 11.224], [1.27, 8.948, 10.127], [5.061, 8.107, 12.781], [8.201, 5.135, 7.316], [9.337, 1.757, 5.886], [6.716, 5.608, 6.747], [10.107, 2.499, 12.235], [8.079, 3.522, 7.344], [2.84, 0.066, 7.518], [6.01, 0.874, 8.509], [6.357, 4.642, 10.121], [5.057, 2.26, 6.167], [9.622, 5.495, 6.546], [9.504, 1.714, 10.925], [6.374, 1.387, 11.512], [3.342, 8.028, 7.794], [1.396, 0.926, 5.439], [5.08, 5.308, 6.734], [2.621, 9.14, 11.046], [7.043, 5.21, 11.493], [7.493, 1.018, 7.83], [2.597, 10.19, 12.209], [8.247, 2.295, 14.07], [1.676, 6.366, 6.333], [3.867, 4.211, 10.632], [5.763, 9.408, 13.418], [9.866, 2.697, 9.681], [4.261, 6.503, 5.936], [3.705, 9.477, 9.905], [8.055, 4.186, 12.187], [0.707, 5.04, 6.683], [10.271, 9.103, 10.725], [0.707, 1.94, 7.711], [2.882, 2.93, 12.6], [5.08, 1.998, 7.78], [5.965, 0.089, 12.358], [9.508, 5.012, 21.835], [6.059, 2.309, 19.137], [6.017, 10.342, 19.767], [4.257, 2.425, 22.941], [7.757, 2.426, 22.943], [0.964, 4.793, 18.069], [6.006, 6.374, 23.316], [3.327, 6.208, 15.534], [2.422, 10.445, 19.472], [2.694, 7.704, 18.93], [7.854, 6.49, 14.694], [9.302, 9.215, 17.314], [0.753, 9.148, 21.559], [9.51, 3.569, 23.365], [4.256, 9.147, 21.556], [9.907, 4.408, 13.983], [2.48, 7.793, 16.297], [4.261, 6.426, 21.357], [8.542, 2.88, 16.598], [5.297, 6.648, 15.769], [7.751, 9.146, 21.558], [9.501, 10.26, 21.842], [7.755, 6.427, 21.357], [9.502, 1.126, 23.315], [2.562, 5.279, 19.823], [0.97, 6.424, 19.225], [6.004, 10.264, 21.845], [7.761, 3.897, 21.549], [2.506, 3.567, 23.358], [0.795, 1.247, 19.215], [5.814, 5.517, 12.531], [4.715, 3.695, 13.489], [9.447, 5.539, 19.502], [0.757, 6.428, 21.356], [6.009, 5.014, 21.834], [6.006, 1.129, 23.322], [0.754, 7.671, 22.945], [9.575, 10.65, 19.809], [4.255, 7.672, 22.945], [0.454, 10.353, 17.684], [9.501, 8.815, 23.37], [5.934, 5.25, 19.759], [9.533, 4.17, 17.758], [2.504, 4.345, 15.423], [7.531, 6.417, 19.228], [0.755, 2.424, 22.939], [2.505, 6.372, 23.312], [4.259, 3.896, 21.547], [2.505, 1.125, 23.312], [0.753, 1.177, 21.356], [8.237, 8.197, 18.698], [7.849, 1.474, 19.338], [7.752, 7.671, 22.946], [4.216, 1.985, 14.484], [2.608, 3.604, 17.444], [2.505, 10.259, 21.84], [6.312, 9.315, 18.078], [4.219, 6.29, 19.218], [6.65, 1.192, 15.773], [9.487, 2.692, 19.179], [2.586, 2.507, 19.219], [0.993, 6.505, 13.885], [4.263, 1.177, 21.358], [2.505, 8.815, 23.368], [4.329, 1.308, 19.057], [7.882, 10.65, 17.857], [7.752, 1.177, 21.359], [0.757, 3.897, 21.545], [6.002, 8.818, 23.374], [2.509, 5.011, 21.834], [9.505, 6.374, 23.314], [6.008, 3.571, 23.36], [2.01, 8.992, 17.609], [7.288, 8.631, 16.351], [10.406, 8.282, 12.142], [4.69, 10.326, 17.521], [3.744, 5.358, 17.448], [1.011, 6.74, 12.005], [4.916, 9.888, 14.702], [7.642, 5.336, 17.488], [9.91, 6.228, 14.763], [10.878, 7.955, 17.974], [9.518, 8.198, 15.337], [10.056, 5.62, 16.318], [4.075, 2.22, 17.148], [1.359, 3.799, 13.838], [0.878, 2.368, 17.214], [5.937, 4.114, 15.049], [2.729, 1.083, 13.434], [4.865, 0.917, 15.82], [5.741, 7.53, 18.71], [0.816, 0.981, 15.942], [2.296, 10.433, 16.159], [6.63, 5.511, 15.846]]}, "run_times": ["melt and quench of 2 cells with the learned potential PET-MAD, 64 runs (166 atoms): 2,293 to 5,733 s each on 4 vCPUs (AMD EPYC, Intel Xeon).", "r²SCAN relaxation, 127 runs (166 atoms): 90 to 1,188 s each on 16 vCPUs (AMD EPYC, Intel Xeon).", "HSE06 single point, 4 runs (166 atoms): 429 to 590 s each on 16 vCPUs (AMD EPYC)."]}